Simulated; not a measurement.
{"formula": "K2Ni3F8", "space_group": "C2/m", "property": "magnetic ground state among collinear orders", "method": {"name": "r²SCAN+U (U = 2.4 eV on Ni)", "program": "dft", "known_error": "On oxides and halides with a U in our tests, it told rightly whether a magnet has a net moment or is an antiferromagnet in 158 of 184, missed measured ordered moments by 0.3 μB on average, and gave an order to 10 of 11 that really have none. Its competing phases and elements may have used any of our builds. Put on one zero, their energies agreed within 0.13 meV per atom in nine of ten, but about one magnetic run in fifty ended in another state."}, "notes": ["The moments are spins alone, and a site's is that within a sphere whose radius is about 0.4 of its atom's shortest bond.", "A label such as Ni1 counts that element's sites, in the structure's order.", "In our tests on five chlorides and bromides, the gap in r²SCAN with a U was up to 1.5 eV too narrow. We have tested no fluoride, whose gap may be several eV too narrow."], "caution": "Some of these results are doubtful; see the notes after them.", "values": {"magnetic_order": "ferromagnetic", "kind_of_order_is_decided_in_this_method": false, "net_moment_μB_per_formula_unit": 6.0, "magnetisation_T": 0.36, "site_moments_μB": {"Ni1": 1.75, "Ni2": 1.74, "F1": 0.08, "F2": 0.07, "F3": 0.06}, "list_of_orders": [{"order": "spins opposed in none of the Ni2–Ni2 pairs at 3.02 Å, none of the Ni1–Ni2 pairs at 3.09 Å, all at 6.09 Å and 1/3 of the Ni2–Ni2 pairs at 6.19 Å", "energy_meV_per_magnetic_atom": 0.0}, {"order": "parallel spins", "energy_meV_per_magnetic_atom": 0}, {"order": "spins opposed in none of the Ni2–Ni2 pairs at 3.02 Å, half of the Ni1–Ni2 pairs at 3.09 Å, half at 6.09 Å and 1/3 of the Ni2–Ni2 pairs at 6.19 Å", "energy_meV_per_magnetic_atom": 0.2}, {"order": "spins opposed in all of the Ni2–Ni2 pairs at 3.02 Å, none of the Ni1–Ni2 pairs at 3.09 Å, half at 6.09 Å and half of the Ni2–Ni2 pairs at 6.19 Å", "energy_meV_per_magnetic_atom": 0.9}]}, "structure": {"cell": {"a": 12.379, "b": 6.194, "c": 5.303, "beta": 108.67}, "sites": [["K", "4i", 0.2735, 0, 0.829], ["Ni", "2a", 0, 0, 0], ["Ni", "4h", 0, 0.2564, 0.5], ["F", "4i", 0.0895, 0, 0.4016], ["F", "4i", 0.4017, 0, 0.54], ["F", "8j", 0.0913, 0.2206, 0.8832]], "relaxed_in": "r²SCAN+U (U = 2.4 eV on Ni)", "starting_structure": "a calculated one from the Alexandria database"}, "ground_state": {"method": "r²SCAN+U", "program": "dft", "energy_above_hull_meV_per_atom": 59}, "notes_on_the_results": {"notes": ["By their coarse meshes of k-points, the list's energies can be several meV off.", "The lowest orders that were compared lie within 1 meV per magnetic atom of each other, so in this method the crystal would order only below about 10 K, if at all, unless other pairs of spins couple more strongly.", "The magnetic order is undecided, since the lowest states are too close to rank with confidence. One of them has opposed spins and no net moment, and the values are for another.", "This is the lowest state found from 15 collinear starts. The list's distances and energies, per Ni, are from rougher runs with fewer k-points, on the structure relaxed from parallel spins. With the full k-points, and relaxed only where that promised a gain, the best other state lies within 0.1 meV per Ni of it. In the rougher runs, an opposed order at +0.3 meV per Ni has a gap in r²SCAN+U that is 0.14 eV wider than parallel spins'. The list leaves out further states, from +0.2 up."]}}